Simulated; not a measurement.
{"formula": "RbAgCrO4", "space_group": "P31c", "property": "Bader charges", "method": {"name": "r²SCAN, with Bader's analysis of the density", "program": "our DFT code", "known_error": "In our tests on over 100 crystals, our DFT code's and VASP's mean charges of an element differed by 0.01 e in the median, and by about 0.3 e at most, in perchlorates, where our DFT code's match a calculation with all the electrons."}, "notes": ["A Bader charge is not an oxidation state: in a salt it's usually smaller, and in an alloy it also counts how the atoms share the space.", "Our own script averages the atoms' charges, and gives any maximum of the density on a bond between two like atoms of a non-metal or metalloid to those atoms.", "The remaining notes are on the crystal's structure and ground state.", "The gap in r²SCAN is typically 20 to 30% too narrow, by our tests."], "values": {"mean_charges_e": {"Rb": 0.9, "Ag": 0.76, "Cr": 2.16, "O": -0.95}, "mean_basin_volumes_Å3": {"Rb": 26.7, "Ag": 22.1, "Cr": 7.3, "O": 16.9}}, "structure": {"cell": {"a": 5.648, "c": 9.281}, "sites": [["Rb", "2a", 0, 0, 0], ["Ag", "2b", "1/3", "2/3", 0.2273], ["Cr", "2b", "1/3", "2/3", 0.7997], ["O", "2b", "1/3", "2/3", 0.9759], ["O", "6c", 0.0806, 0.3712, 0.7418]], "relaxed_in": "r²SCAN", "starting_structure": "a calculated one, made by putting other elements into a structure from the Materials Project or the Crystallography Open Database and relaxing it with the learned potential PET-OMat"}, "ground_state": {"method": "r²SCAN", "program": "our DFT code", "energy_above_hull_meV_per_atom": 24, "magnetic_order": "none"}, "notes_on_the_results": {"notes": ["The basins leave out 3% of the cell, where the density is under 0.001 electrons per bohr³."]}, "run_times": {"this_property": ["Our DFT code, r²SCAN single point with Bader charges (14 atoms, 196 k-points): 24 s on 4 vCPUs (AMD EPYC)."]}}